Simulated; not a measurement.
{"formula": "Ti4V2C3As3", "space_group": "C2/c", "property": "Bader charges", "method": {"name": "r²SCAN, with Bader's analysis of the density", "program": "our DFT code", "known_error": "In our tests on over 100 crystals, our DFT code's and VASP's mean charges of an element differed by 0.01 e in the median, and by about 0.3 e at most, in perchlorates, where our DFT code's match a calculation with all the electrons."}, "notes": ["A Bader charge is not an oxidation state: in a salt it's usually smaller, and in an alloy it also counts how the atoms share the space.", "Our own script averages the atoms' charges, and gives any maximum of the density on a bond between two like atoms of a non-metal or metalloid to those atoms.", "Electrons between the atoms, as in an electride, count as an atom's unless the density has a maximum there."], "structure": {"cell": {"a": 9.513, "b": 5.518, "c": 12.063, "beta": 105.23}, "sites": [["Ti", "8f", 0.116, 0.0815, 0.0972], ["Ti", "8f", 0.2166, 0.0843, 0.4028], ["V", "8f", 0.0549, 0.4159, 0.9119], ["C", "4c", 0.25, 0.25, 0], ["C", "8f", 0.0824, 0.2528, 0.5001], ["As", "4e", 0, 0.9039, 0.25], ["As", "8f", 0.1604, 0.4225, 0.2501]], "relaxed_in": "r²SCAN", "starting_structure": "a calculated one from the Open Quantum Materials Database"}, "values": {"mean_charges_e": {"Ti": 1.59, "V": 1.36, "C": -1.92, "As": -1.11}, "mean_basin_volumes_Å3": {"Ti": 8.8, "V": 9.1, "C": 12.9, "As": 20.2}}, "ground_state": {"method": "r²SCAN", "program": "our DFT code", "energy_above_hull_meV_per_atom": 8, "magnetic_order": "none"}, "run_times": {"this_property": ["Our DFT code, r²SCAN single point with Bader charges (24 atoms, 288 k-points): 58 s on 16 vCPUs (Intel Xeon)."]}}